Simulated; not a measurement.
{"formula": "Sr2Sc2O5", "space_group": "P4/mmm", "property": "large polarons", "method": {"name": "r²SCAN, by Fröhlich's model and Feynman's solution of it, from the band masses, the Born charges and the vibrations at Γ", "program": "dft", "known_error": "In our tests on six simple semiconductors and halides, the electrons' coupling lay within 20% of the value that follows from measurements in five (listed by Devreese, arXiv:cond-mat/0004497) and was half of it in CuCl (whose measured phonon we took from memory), and holes, edges of d or f bands and compounds of Pb, Bi or Po weren't tested."}, "notes": ["The remaining notes are on the crystal's structure and ground state.", "The gap in r²SCAN is typically 20 to 30% too narrow, by our tests."], "caution": "Some of these results are doubtful; see the notes after them.", "values": {"electron_frohlich_coupling": null, "electron_polaron_binding_meV": null, "electron_polaron_mass_m_e": null, "hole_frohlich_coupling": null, "hole_polaron_binding_meV": null, "hole_polaron_mass_m_e": null, "mean_longitudinal_polar_phonon_meV": null}, "structure": {"cell": {"a": 4.071, "c": 7.832}, "sites": [["Sr", "1a", 0, 0, 0], ["Sr", "1b", 0, 0, 0.5], ["Sc", "2h", 0.5, 0.5, 0.2496], ["O", "1c", 0.5, 0.5, 0], ["O", "4i", 0, 0.5, 0.2913]], "relaxed_in": "r²SCAN", "starting_structure": "a calculated one from the Alexandria database"}, "ground_state": {"method": "r²SCAN", "program": "dft", "energy_above_hull_meV_per_atom": 89, "magnetic_order": "none"}, "notes_on_the_results": {"notes": ["A vibration at Γ is imaginary, at 30i cm⁻¹, so the crystal would distort. That vibration's kinetic energy is 61% Sr and 31% O. The model can't be solved with that vibration. ε∞, which doesn't depend on the vibrations, is 3.93."]}, "run_times": {"this_property": ["r²SCAN DFPT Γ-point phonons, permittivity and Born charges with their ground state (9 atoms, 128 k-points, further k-points of its own for the field's response): 15 s on 16 vCPUs (AMD EPYC).", "r²SCAN single point with band energies (9 atoms, 64 k-points, bands at 49 k-points): 8 s on 4 vCPUs (Intel Xeon).", "Together these used 4.5 vCPU-minutes."]}}